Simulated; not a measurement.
{"formula": "Pt2ZrIn", "space_group": "Fm-3m", "property": "surface energy and work function", "of": {"face": "(1 0 0)", "termination": "half a plane of Pt, with ZrIn at 1.65 Å beneath it as cut"}, "method": {"name": "r²SCAN on a slab", "program": "dft", "known_error": "In our r²SCAN tests, work functions were 0.2 eV too low on average and up to 0.7 (37 faces of 16 crystals), and five elements' mean surface energies within 21% of measurement; compounds' are untested."}, "notes": ["The surface stress is rough: in our test on one face of a metal, it went from 0.8 to 1.9 N/m with the mesh and the thickness.", "The cut leaves half of one plane on each side, and a face that ends in a whole plane can have very different values.", "The cut breaks 27.4 Pt–Pt (3.31 Å), 18.3 Pt–In (2.86 Å), 18.3 Pt–Zr (2.86 Å) and 9.1 Zr–In (3.31 Å) bonds per nm², for the two new faces together.", "The slab is bare and stoichiometric. A learned potential (PET-OMat) chose its cut and starting positions, from which r²SCAN relaxed it, with its middle held. A reconstruction may have been missed, and no other thickness was tried.", "The values leave out spin–orbit coupling."], "structure": {"cell": {"a": 6.614}, "sites": [["Pt", "8c", 0.25, 0.25, 0.25], ["Zr", "4a", 0, 0, 0], ["In", "4b", 0.5, 0.5, 0.5]], "relaxed_in": "r²SCAN", "starting_structure": "a calculated one from the Materials Project", "slab": {"atoms": 20, "thickness_A": 16.5, "surface_cell": {"a": 4.68, "b": 4.68, "gamma": 90.0}}}, "values": {"surface_energy_J_per_m2": 1.68, "work_function_eV": 4.52, "tensile_surface_stress_averaged_over_directions_N_per_m": 2.1, "outer_atoms_move_out_from_slab_middle_A": {"Pt": -0.23}}, "ground_state": {"method": "r²SCAN", "program": "dft", "energy_above_hull_meV_per_atom": 58, "magnetic_order": "none"}, "run_times": {"this_property": ["The learned potential PET-OMat, first guess at the structure, which DFT may not use (4 atoms): 13 s on 4 vCPUs (AMD EPYC).", "The learned potential PET-OMat, screening and relaxations of candidate slabs, 3 runs (at most 112 atoms): from 28 s (1 face) to 78 s (8 faces) on 16 vCPUs, summing to 2.6 min.", "r²SCAN relaxation in a fixed cell, 4 runs (cell with vacuum, 5 steps): from 19 s (16 atoms, 64 k-points) to 42 s (32 atoms, 40 k-points) on 16 vCPUs (AMD EPYC), summing to 2.1 min.", "r²SCAN single point, 5 runs: from 16 s (16 atoms, 144 k-points, cell with vacuum) to 51 s (32 atoms, 84 k-points, cell with vacuum) on 16 vCPUs (AMD EPYC), summing to 2.9 min.", "r²SCAN single point, 3 runs (4 atoms): from 34 s (2,448 k-points) to 71 s (3,024 k-points) on 4 vCPUs (AMD EPYC), summing to 2.4 min.", "Together these used 2.2 vCPU-hours.", "These runs were for 4 cuts of its faces together."]}}